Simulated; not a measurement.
{"formula": "Bi2AsSe", "space_group": "R-3m", "property": "optical response and colour of a metal", "method": {"name": "r²SCAN+rVV10", "program": "dft", "known_error": "In our tests on 21 metals, its reflectance near 633 nm missed the measured one by 4 percentage points in the median, but by 19 to 28 in copper, TiN and AuAl₂, and in an earlier test by 38 in VN."}, "notes": ["The spectrum is that of independent particles, without local fields or spin–orbit coupling. The free electrons' damping isn't calculated, but taken as 0.1 eV. The transitions between bands are smeared by 0.1 eV, and their lifetimes, which would smooth peaks and dips, are left out.", "A reflectance is a flat surface's at normal incidence, and the colour is that of its mirror reflection in daylight. They and ε are means over polarisations. The film is free-standing and has that mean ε, and the sunlight is AM1.5G. The sphere is far smaller than the wavelength, and a value for a range is a mean over photon energy.", "The lowest plasmon is taken as the first energy at which ε₁ rises through zero with an ε₂ under 2, or under 5 if that zero is sharp. The strongest peak of energy loss can lie far higher."], "structure": {"cell": {"a": 4.084, "c": 22.538}, "sites": [["Bi", "6c", 0, 0, 0.2536], ["As", "3a", 0, 0, 0], ["Se", "3b", 0, 0, 0.5]], "relaxed_in": "r²SCAN+rVV10", "starting_structure": "a calculated one from the Alexandria database"}, "values": {"unscreened_plasma_energy_of_free_electrons_eV": 7.24, "least_unscreened_plasma_energy_over_polarisations_eV": 6.24, "polarisation_of_plasmon_and_onset": "along c", "lowest_plasmon_eV": 6.97, "interband_onset_eV": null, "reflectance_percent": {"450 nm": 84, "550 nm": 83, "633 nm": 81, "650 nm": 81}, "permittivity_at_633_nm": {"ε1": -38, "ε2": 38}, "interband_ε2": {"0.5 eV": 110, "0.75 eV": 32, "1 eV": 21, "1.25 eV": 41, "1.5 eV": 71, "2 eV": 34, "3 eV": 7.2, "5 eV": 1.6}, "plasmonic_quality_−ε1/ε2_at_633_nm": 1.0, "colour_CIELAB": {"L*": 93, "a*": -1, "b*": -1, "C*": 1}, "sunlight_absorbed_by_an_opaque_piece_percent": 21, "daylight_through_a_10_nm_film_percent": 10, "width_of_hyperbolic_range_eV": 0.0, "absorption_of_a_small_sphere_in_water_um2_per_um3": {"400 to 700 nm": 5.6, "700 to 1350 nm": 2.3}, "mean_interband_ε2_from_800_to_2500_nm": 46}, "ground_state": {"method": "r²SCAN+rVV10", "program": "dft", "energy_above_hull_meV_per_atom": 97, "magnetic_order": "none"}, "notes_on_the_results": {"notes": ["The free electrons' plasma energy is 7.24 eV (6.2 across c and 8.9 along c). The plasmon is given for light polarised along c, where the crystal conducts best. With the transitions between bands, the lowest plasmon lies at 6.97 eV, where that polarisation's ε₁ rises through zero and ε₂, with the free electrons' part, is 1.6. By axis, the lowest plasmons are: 5.97 eV (a zero at 1.02 eV is too damped) across c and 6.97 eV along c.", "Up to 8 eV, the mean ε₂ of the transitions between bands has local peaks of 73 at 1.6 eV and 5.7 at 7.0 eV. For light polarised along c, the ε₂ of the transitions between bands is already over 1 at 0.3 eV, the lowest energy that is looked at, so no onset is given. A clear window, in which it stays under 1 just above the plasmon, is looked for only where the plasmon lies under 5 eV.", "Between 0.5 and 5 eV, a small sphere of it in water absorbs with its most prominent peak at 1.00 eV, where its cross-section for each volume is 2.8 μm² per μm³ and ε is −2.7 + 27i for the polarisation that absorbs most. By 5 eV that cross-section has risen further, to 264. The sphere's plasmon needs ε₁ near −3.5 and a small ε₂.", "From 5.97 eV to 6.96 eV, ε₁ is negative for one polarisation and positive for another, and that is the widest of several such stretches. But to count as hyperbolic it has to be larger in size than ε₂ in both, and no such range is 0.05 eV wide. Within that stretch it comes nearest at 6.64 eV, where ε is 1.8 + 2.7i across c and −0.97 + 1.5i along c."]}, "run_times": {"this_property": ["r²SCAN+rVV10 single point with independent-particle optics (4 atoms, 578 k-points, 31 empty bands): 30 min on 4 vCPUs (AMD EPYC)."]}}